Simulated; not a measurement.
{"formula": "CePuN2", "space_group": "R-3m", "property": "magnetic ground state among collinear orders", "method": {"name": "r²SCAN", "program": "dft", "known_error": "On compounds of Ce, Yb and the actinides in our tests, it told rightly whether a magnet has a net moment or is an antiferromagnet in 29 of 41, and gave moments to 30 of 43 that have no magnetic order."}, "notes": ["The moments are spins alone, and a site's is that within a sphere whose radius is about 0.4 of its atom's shortest bond.", "The values with spin–orbit coupling rest on a further run, with no atom moved and the spins started along c. All the others leave it out. A small change in an actinide's spin doesn't show that the coupling matters little.", "r²SCAN leaves the 4f electron of trivalent Ce at the Fermi level, which can make an insulator a metal. A partly filled 4f shell has several states in r²SCAN, and a calculation can end in one that is up to 0.1 eV per atom above the lowest.", "A partly filled 5f shell has several states in r²SCAN, and a calculation can end in one that is up to 0.1 eV per atom above the lowest, with another gap and another ranking of the magnetic orders. In our tests, r²SCAN's volumes for metals with moments on plutonium ran from 6% too small to 10% too large.", "The moments on plutonium are the spins alone, without the orbital moment, which opposes the spin and is usually as large or larger. The real moments on plutonium, and their order, may be quite different, and in many such metals they vanish. With five 5f electrons plutonium's real moment is about 1 μB at most, and with six it is zero, so a larger spin here doesn't mean a larger real moment.", "The fillings of the 5f orbitals in these states weren't compared, so some of the difference between them may not be a coupling of the spins.", "DFT can miss strong correlation in the 5f bands of plutonium, so the real states at the Fermi level may be quite different.", "r²SCAN can give a metal moments that are too large, or that the real one lacks, and can choose the wrong order.", "The moment on Ce is the spin alone, without the orbital moment, which opposes the spin and is usually larger."], "caution": "Some of these results are doubtful; see the notes after them.", "values": {"magnetic_order": "antiferromagnetic", "kind_of_order_is_decided_in_this_method": true, "net_moment_μB_per_formula_unit": 0.0, "site_moments_μB": {"Ce": [0.38, -0.38], "Pu": [4.31, -4.31], "N": [0.16, -0.16, 0.11, -0.11]}, "with_spin_orbit": {"sizes_of_spin_moments_μB": {"Ce": 0.06, "Pu": 4.1, "N": 0.13}}, "without_it_on_the_same_k_points": {"sizes_of_spin_moments_μB": {"Ce": 0.38, "Pu": 4.3, "N": 0.13}}, "list_of_orders": [{"order": "the ground state's order (spins opposed in none of the Pu–Pu pairs at 3.54 Å, none at 6.13 Å, all at 6.15 Å, none of the Ce–Ce pairs at 6.13 Å and all at 6.15 Å)", "energy_meV_per_magnetic_atom": -26}, {"order": "spins opposed in none of the Pu–Pu pairs at 3.54 Å, none at 6.13 Å and all at 6.15 Å (0.1 μB on Ce)", "energy_meV_per_magnetic_atom": -16.3}, {"order": "parallel spins (0.6 μB on Ce)", "energy_meV_per_magnetic_atom": 0}]}, "structure": {"cell": {"a": 3.542, "c": 17.345}, "sites": [["Ce", "3a", 0, 0, 0], ["Pu", "3b", 0, 0, 0.5], ["N", "6c", 0, 0, 0.2497]], "relaxed_in": "r²SCAN", "starting_structure": "a calculated one from the Alexandria database"}, "ground_state": {"method": "r²SCAN", "program": "dft", "energy_above_hull_meV_per_atom": 0}, "notes_on_the_results": {"notes": ["By their coarse meshes of k-points, the list's energies can be several meV off.", "Spins are parallel out to 3.54 Å, and opposed in half of the Pu–Pu pairs at 6.13 Å and in half at 7.08 Å. The spins form alternating (001) layers, 5.8 Å apart.", "This is the lowest state found from ten collinear starts. The list's distances and energies, per Pu, are from rougher runs with fewer k-points, on the structure relaxed from parallel spins. With the two compared states relaxed and with the full k-points, this state lies 30 meV per Pu below parallel spins. The list leaves out further states, from +63 up.", "In its magnetic order, a distortion shifts atoms by up to 0.02 Å, which is averaged out in the structure that is given. Before that averaging, Pu has 6 N (3 at 2.48 and 3 at 2.52 Å).", "Spin–orbit coupling takes the ground state's density of states at the Fermi level from 0.43 to 0.87 per eV per atom. So large a change may come from a sharp peak, and is then unreliable."]}}